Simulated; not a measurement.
{"formula": "MnRh14Ir", "space_group": "P4/mmm", "property": "orbital make-up of the electronic states", "method": {"name": "r²SCAN, with Löwdin's projections of the states", "program": "our DFT code", "known_error": "In our tests on 61 crystals, our DFT code and VASP agreed within 0.05 eV on a centre and 1 point on a share nine times in ten, but another choice of orbitals often changes a share by 10 to 60% of itself, and typically moves a centre by 0.1 eV, or by 0.3 for an early metal's d and 0.7 for a metal's p."}, "notes": ["Our DFT code projects the states on free atoms' orbitals, made orthogonal by Löwdin's method, and our own script averages over energy, so counts and shares are approximate.", "A shell's centre is the mean energy of the middle 80% of its filled states, over all its element's atoms, and its marks are the means around their 10% and 90% points. Its count includes its share of the bonds, so a formally empty shell has one too.", "Energies are from the Fermi level, and states are counted down to −12 eV. A shell may have gaps between its marks, so its centre is a mean and needn't be a level. Weight in a distant band can pull a mark far out, and the centre too.", "Densities of states are of both spins, and are converged to about 5%, except beside narrow peaks and in dips. Those at the Fermi level are averaged over about 0.1 eV, so beside a steep edge they take in its tail.", "The rest of the states lies in shells that aren't named, such as most elements' outer s, or in no orbital, as between the atoms. Most metals' empty p shells aren't projected on, so their neighbours' counts and shares take in part of that weight.", "These states are calculated without spin–orbit coupling, which would split Ir 5d.", "The remaining notes are on the crystal's structure and ground state.", "r²SCAN can give a metal moments that are too large, or that the real one lacks, and can choose the wrong order."], "values": {"filled_shells": {"Mn 3d": {"electrons_per_atom": 5.5, "centre_eV": -2.84, "lower_mark_eV": -5.0, "upper_mark_eV": -0.8}, "Rh 4d": {"electrons_per_atom": 8.2, "centre_eV": -3.09, "lower_mark_eV": -5.5, "upper_mark_eV": -0.7}, "Ir 5d": {"electrons_per_atom": 7.8, "centre_eV": -3.66, "lower_mark_eV": -5.9, "upper_mark_eV": -0.8}}, "states_at_the_fermi_level_per_eV_per_atom": 1.08, "mean_states_per_eV_per_atom_in_ranges_from_the_fermi_level": {"−1.5 to 0 eV": 1.27, "−0.3 to 0 eV": 1.15, "0 to 0.3 eV": 1.24, "0 to 1.5 eV": 0.97}, "shares_at_the_fermi_level_percent": {"Rh 4d": 87, "Ir 5d": 5, "Mn 3d": 2, "the rest": 5}, "states_at_the_fermi_level_per_eV_per_atom_of_its_element": {"Mn 3d": 0.42, "Rh 4d": 1.07, "Ir 5d": 0.88}}, "structure": {"cell": {"a": 5.377, "c": 7.608}, "sites": [["Mn", "1a", 0, 0, 0], ["Rh", "1b", 0, 0, 0.5], ["Rh", "1d", 0.5, 0.5, 0.5], ["Rh", "2e", 0, 0.5, 0.5], ["Rh", "2f", 0, 0.5, 0], ["Rh", "8r", 0.2505, 0.2505, 0.2502], ["Ir", "1c", 0.5, 0.5, 0]], "relaxed_in": "r²SCAN", "starting_structure": "a calculated one from the Alexandria database"}, "ground_state": {"method": "r²SCAN", "program": "our DFT code", "energy_above_hull_meV_per_atom": 6, "magnetic_order": "antiferromagnetic"}, "notes_on_the_results": {"notes": ["Within 1.5 eV of the Fermi level the density of states, per eV and atom and averaged over about 0.1 eV, is highest (1.62) at −1.20 eV. Within 1.5 eV of the Fermi level it is lowest (0.27) at the upper end of that range."]}, "run_times": {"this_property": ["Our DFT code, r²SCAN single point with density of states (32 atoms, 5×5×5 k-mesh, 10×10×10 k-mesh for the density of states, spin-polarised): 4.0 min on 16 vCPUs (AMD EPYC)."]}}